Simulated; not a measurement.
{"material": "amorphous SiO₂/largely crystalline HfO₂ with an oxide layer of 50% Ba and 50% Mg", "family": "dipole layers between amorphous silica and largely crystalline hafnia", "design": {"dopant": "Ba", "codopant": "Mg", "share": 50}, "added_cations_1e14_per_cm2": {"Ba": 3.63, "Mg": 3.63}, "method": "Learned potentials made this structure. NEP89 quenched the two films, and PET-MAD relaxed them, and then, with every mass set to 25 u, melted the middle of the stack at 5000 K, held it at 3200 K for 4.5 ps, cooled it to 1400 K in 9 ps and then to 100 K, and relaxed it. r²SCAN at 500 eV (PAW, Γ point, dipole correction) then relaxed it for up to 12 steps, towards 0.12 eV/Å. Atoms tagged 0 stayed where the potentials put them, and those tagged 2 moved as one body. The undoped stacks' and crystalline oxides' values were calculated beforehand in the DFT code, with the same PAW files. A threshold shift is the vacuum step of a blank, which is the same stack with a layer of HfO₂, less this stack's.", "check_against_measurements": "This method missed its check: for six elements, differences between mean shifts were 0.32 V off, where 0.25 was allowed and predicting no change gives 0.44. That supports a large change's direction, and not its size. The other quantities are unchecked. No measured shift was compared for Ba.", "limits": "There is no silicon channel, gate metal or fixed charge, and the layer was put at the interface by hand. The potentials have no explicit long-range electrostatics. PET-MAD's energies favour large dipoles more than r²SCAN's do, so it probably exaggerates differences between layers. The slab's free faces can set its gap. The melt's height is fixed by an assumed volume for each oxide, which the added thickness mostly repeats.", "note": "This is one small glass. Its step scatters from glass to glass by 0.6 to 1.2 V, depending on the layer, so only the mean of many is a prediction. A state's shares are as the DFT code divides it among the atoms, and another division would give other shares.", "zero_of_the_shifts": "The blank only adds HfO₂ to HfO₂, which should shift nothing, yet its vacuum step lies 0.26 ± 0.05 V from that of the stack with no layer, for an unknown cause. So the zero of these shifts is unsure by about that much, and those from the blank were mostly more negative than the measured ones.", "threshold_shift_of_all_cells_V": {"mean": -0.983, "standard_error": 0.074, "cells": 128, "mean_from_the_stack_with_no_layer": -0.718}, "r2SCAN": {"vacuum_step_hafnia_less_silica_eV": 0.058, "slab_gap_eV": 3.643, "highest_filled_state_shares": {"Si": 0.0, "O": 0.95, "Hf": 0.05, "Ba": 0.0, "Mg": 0.0}, "lowest_empty_state_shares": {"Si": 0.02, "O": 0.44, "Hf": 0.51, "Ba": 0.02, "Mg": 0.02}, "threshold_shift_V": -2.15, "largest_force_left_eV_per_angstrom": 0.092, "dopants": {"Ba": {"effective_coordination_number": 5.2, "oxygen_bond_angstrom": 2.741, "share_of_its_oxygens_on_Si": 0.38, "share_of_its_oxygens_on_Hf": 0.67}, "Mg": {"effective_coordination_number": 4.14, "oxygen_bond_angstrom": 1.966, "share_of_its_oxygens_on_Si": 0.54, "share_of_its_oxygens_on_Hf": 0.54}}, "Si_O_Si_bridges": 43, "oxygens_on_one_Si": 10, "O_O_bonds": 0}, "structure_from_the_learned_potentials": {"cell_angstrom": [10.5, 10.5, 29.0], "elements": "Si O Si Si Si O O O O Si O O Si O O O O O Si O O Si O O Si Si O Si O Si O O O O Si O O Si O Si O O O Si Si O Si Si Si O Si O O O Si O O O O O O O O Si O O O O O Si O O O Hf Hf Hf Hf Hf Hf O Hf O Hf O O O O O Hf Hf O O O O Hf O O O Hf O O O O O Hf O O O O Hf Hf Hf Hf O O O O O O O O Hf O Hf O O O Hf O O O O Hf O O O O Hf O Hf O O Hf O O O O O Ba Mg Mg Ba O Ba Mg O O Mg Ba O", "tags": "1111011000111011111000110010011000100100011110010011110001100100001101111212212111112121222112222111121212112122121122111121122111221122222212221111111111111111", "positions_angstrom": [[9.173, 8.58, 11.991], [0.111, 7.986, 12.347], [5.837, 8.725, 16.921], [2.198, 7.096, 9.506], [8.864, 7.868, 6.422], [0.786, 4.523, 12.142], [1.25, 5.804, 9.878], [5.533, 2.681, 6.759], [7.373, 4.471, 6.119], [2.384, 2.802, 8.975], [0.119, 7.655, 18.608], [9.44, 4.316, 10.349], [4.878, 4.919, 12.095], [10.433, 10.126, 8.65], [4.433, 9.989, 10.389], [8.824, 1.301, 9.838], [8.771, 8.049, 10.5], [3.149, 1.638, 9.772], [7.712, 7.473, 9.419], [9.747, 3.645, 5.47], [7.304, 3.575, 8.563], [9.928, 2.061, 5.85], [5.39, 6.012, 13.134], [8.11, 8.238, 13.134], [4.35, 5.27, 8.879], [6.373, 3.944, 7.27], [2.306, 7.982, 10.847], [0.784, 9.171, 7.638], [3.167, 4.187, 8.76], [1.972, 5.075, 13.178], [2.13, 6.685, 13.157], [6.188, 0.344, 5.74], [8.029, 0.079, 7.586], [1.421, 7.861, 8.323], [0.547, 4.508, 10.532], [2.064, 2.247, 7.511], [4.922, 0.519, 8.093], [6.046, 2.13, 11.96], [10.311, 8.581, 6.501], [8.949, 4.845, 6.252], [3.718, 6.763, 8.958], [5.331, 8.706, 12.307], [9.344, 10.237, 11.904], [8.467, 4.602, 9.089], [4.564, 0.902, 9.619], [1.906, 10.106, 6.954], [2.13, 1.106, 6.378], [8.211, 0.594, 11.141], [5.07, 1.144, 6.593], [5.334, 5.141, 7.61], [5.734, 9.109, 10.831], [6.21, 7.987, 9.772], [5.599, 1.871, 10.412], [7.621, 5.883, 9.546], [7.746, 10.481, 5.98], [3.649, 1.097, 5.794], [9.071, 6.394, 5.747], [4.906, 5.101, 10.447], [5.87, 3.651, 12.368], [9.815, 1.931, 7.479], [0.899, 1.515, 5.379], [6.865, 8.208, 18.114], [9.45, 4.824, 7.809], [9.256, 0.728, 8.418], [8.181, 7.773, 7.907], [7.981, 8.925, 5.54], [3.359, 4.452, 12.582], [7.674, 1.823, 12.059], [8.751, 1.072, 5.263], [1.732, 8.063, 12.378], [6.991, 10.136, 10.791], [1.115, 3.137, 9.897], [5.643, 0.904, 19.887], [7.104, 9.105, 23.308], [7.07, 5.141, 19.636], [8.854, 6.521, 22.209], [5.352, 1.27, 22.207], [3.676, 7.139, 19.13], [5.352, 6.519, 22.21], [6.434, 8.152, 15.487], [8.721, 3.852, 17.275], [8.962, 3.871, 19.392], [9.296, 0.712, 16.666], [10.277, 2.529, 17.434], [1.851, 10.4, 23.678], [9.311, 7.166, 15.719], [0.107, 5.113, 21.73], [1.93, 6.494, 20.112], [0.103, 9.108, 23.309], [1.852, 6.52, 22.214], [0.099, 10.362, 21.725], [10.261, 5.341, 17.486], [1.734, 1.039, 20.137], [3.601, 10.357, 21.723], [0.103, 3.856, 23.311], [7.104, 2.382, 21.919], [1.85, 2.706, 23.734], [5.424, 6.318, 20.021], [5.889, 0.874, 15.117], [5.983, 10.375, 17.109], [8.783, 6.332, 20.05], [8.854, 7.957, 23.736], [4.377, 8.094, 17.209], [5.352, 10.398, 23.679], [8.859, 7.418, 17.661], [0.104, 7.638, 21.919], [5.293, 2.511, 16.074], [3.729, 1.32, 18.085], [8.851, 10.399, 23.683], [3.518, 0.034, 19.6], [8.854, 1.27, 22.208], [3.603, 9.106, 23.307], [0.173, 9.386, 19.68], [1.852, 7.96, 23.737], [7.712, 2.009, 17.338], [8.716, 9.029, 19.746], [7.105, 10.356, 21.723], [3.602, 7.632, 21.921], [4.92, 8.938, 19.768], [8.907, 1.204, 20.189], [0.212, 0.713, 15.334], [6.812, 9.622, 19.759], [0.102, 2.39, 21.916], [5.725, 1.942, 18.041], [7.85, 0.411, 14.974], [7.104, 7.632, 21.92], [8.85, 5.148, 23.68], [0.194, 5.529, 19.503], [8.891, 9.313, 16.893], [7.558, 5.611, 17.662], [5.353, 2.706, 23.733], [3.599, 5.105, 21.727], [10.46, 2.171, 19.446], [5.935, 3.728, 18.766], [7.1, 5.106, 21.725], [3.602, 2.383, 21.92], [5.351, 5.147, 23.683], [3.601, 3.854, 23.31], [8.854, 2.707, 23.736], [1.85, 1.272, 22.205], [1.178, 3.799, 19.434], [5.353, 7.957, 23.734], [7.103, 3.854, 23.308], [1.852, 5.149, 23.69], [2.352, 9.014, 19.083], [0.097, 0.247, 18.293], [2.28, 9.324, 13.16], [1.435, 4.641, 14.631], [2.321, 3.495, 17.176], [8.364, 8.814, 15.044], [10.286, 5.538, 15.46], [5.36, 5.451, 16.167], [9.001, 4.039, 15.32], [2.136, 9.538, 16.048], [6.291, 7.621, 13.536], [5.325, 1.162, 13.03], [3.484, 5.701, 17.826], [4.06, 10.028, 13.034], [9.921, 2.382, 13.647], [4.38, 10.167, 14.94]]}, "structure_after_r2SCAN": {"cell_angstrom": [10.5, 10.5, 29.0], "elements": "Si O Si Si Si O O O O Si O O Si O O O O O Si O O Si O O Si Si O Si O Si O O O O Si O O Si O Si O O O Si Si O Si Si Si O Si O O O Si O O O O O O O O Si O O O O O Si O O O Hf Hf Hf Hf Hf Hf O Hf O Hf O O O O O Hf Hf O O O O Hf O O O Hf O O O O O Hf O O O O Hf Hf Hf Hf O O O O O O O O Hf O Hf O O O Hf O O O O Hf O O O O Hf O Hf O O Hf O O O O O Ba Mg Mg Ba O Ba Mg O O Mg Ba O", "tags": "1111011000111011111000110010011000100100011110010011110001100100001101111212212111112121222112222111121212112122121122111121122111221122222212221111111111111111", "positions_angstrom": [[9.231, 8.477, 11.935], [0.176, 7.921, 12.311], [6.066, 8.304, 16.812], [2.191, 7.071, 9.496], [8.864, 7.868, 6.422], [0.799, 4.49, 12.118], [1.229, 5.784, 9.841], [5.533, 2.681, 6.759], [7.373, 4.471, 6.119], [2.384, 2.802, 8.975], [0.443, 7.186, 18.425], [9.436, 4.289, 10.346], [4.92, 4.82, 12.015], [10.433, 10.126, 8.65], [4.443, 9.945, 10.35], [8.836, 1.281, 9.847], [8.844, 8.008, 10.423], [3.158, 1.636, 9.767], [7.73, 7.445, 9.404], [9.747, 3.645, 5.47], [7.304, 3.575, 8.563], [9.928, 2.061, 5.85], [5.4, 5.902, 13.065], [8.166, 8.009, 13.015], [4.35, 5.27, 8.879], [6.373, 3.944, 7.27], [2.344, 7.924, 10.843], [0.784, 9.171, 7.638], [3.167, 4.187, 8.76], [2.058, 4.955, 13.103], [2.182, 6.572, 13.139], [6.188, 0.344, 5.74], [8.029, 0.079, 7.586], [1.421, 7.861, 8.323], [0.539, 4.49, 10.522], [2.064, 2.247, 7.511], [4.922, 0.519, 8.093], [6.088, 2.027, 11.979], [10.311, 8.581, 6.501], [8.949, 4.845, 6.252], [3.718, 6.763, 8.958], [5.377, 8.606, 12.228], [9.361, 10.14, 11.869], [8.472, 4.584, 9.093], [4.565, 0.88, 9.626], [1.906, 10.106, 6.954], [2.13, 1.106, 6.378], [8.231, 0.524, 11.131], [5.07, 1.144, 6.593], [5.334, 5.141, 7.61], [5.751, 9.065, 10.77], [6.224, 7.958, 9.702], [5.618, 1.813, 10.426], [7.628, 5.862, 9.543], [7.746, 10.481, 5.98], [3.649, 1.097, 5.794], [9.071, 6.394, 5.747], [4.996, 5.044, 10.382], [5.88, 3.548, 12.363], [9.815, 1.931, 7.479], [0.899, 1.515, 5.379], [7.094, 7.704, 17.956], [9.45, 4.824, 7.809], [9.256, 0.728, 8.418], [8.181, 7.773, 7.907], [7.981, 8.925, 5.54], [3.38, 4.348, 12.374], [7.716, 1.737, 12.074], [8.751, 1.072, 5.263], [1.792, 7.965, 12.379], [7.017, 10.083, 10.731], [1.099, 3.119, 9.872], [5.914, 0.453, 19.749], [7.408, 8.554, 23.125], [7.355, 4.673, 19.474], [9.158, 5.97, 22.026], [5.655, 0.718, 22.024], [3.982, 6.669, 18.975], [5.655, 5.968, 22.027], [6.635, 7.774, 15.366], [9.0, 3.376, 17.135], [9.258, 3.352, 19.225], [9.542, 0.259, 16.498], [10.546, 2.036, 17.257], [2.154, 9.849, 23.495], [9.504, 6.736, 15.612], [0.41, 4.561, 21.547], [2.243, 5.972, 19.92], [0.407, 8.557, 23.126], [2.155, 5.968, 22.031], [0.403, 9.811, 21.542], [10.569, 4.839, 17.329], [2.01, 0.492, 19.952], [3.904, 9.806, 21.54], [0.406, 3.304, 23.128], [7.407, 1.831, 21.736], [2.154, 2.155, 23.551], [5.72, 5.829, 19.851], [6.148, 0.49, 15.039], [6.282, 9.942, 17.036], [9.09, 5.84, 19.849], [9.157, 7.406, 23.553], [4.593, 7.715, 17.084], [5.655, 9.847, 23.496], [9.116, 6.994, 17.596], [0.407, 7.087, 21.736], [5.526, 2.121, 15.971], [3.996, 0.856, 17.933], [9.154, 9.847, 23.5], [3.824, -0.453, 19.443], [9.157, 0.719, 22.025], [3.906, 8.554, 23.124], [0.494, 8.921, 19.495], [2.156, 7.408, 23.554], [7.945, 1.559, 17.143], [9.018, 8.488, 19.481], [7.408, 9.804, 21.54], [3.905, 7.08, 21.738], [5.253, 8.476, 19.6], [9.216, 0.625, 19.973], [0.426, 0.264, 15.139], [7.137, 9.184, 19.549], [0.406, 1.839, 21.733], [5.98, 1.502, 17.927], [8.082, -0.013, 14.818], [7.407, 7.081, 21.737], [9.153, 4.597, 23.497], [0.505, 5.031, 19.329], [9.102, 8.883, 16.778], [7.861, 5.141, 17.507], [5.656, 2.155, 23.55], [3.902, 4.554, 21.544], [10.757, 1.668, 19.261], [6.224, 3.276, 18.624], [7.404, 4.555, 21.542], [3.905, 1.832, 21.736], [5.654, 4.596, 23.5], [3.905, 3.303, 23.127], [9.158, 2.155, 23.553], [2.153, 0.72, 22.022], [1.478, 3.285, 19.25], [5.656, 7.406, 23.551], [7.406, 3.303, 23.125], [2.156, 4.598, 23.507], [2.655, 8.519, 18.946], [0.434, -0.257, 18.059], [2.369, 9.217, 13.145], [1.662, 4.382, 14.538], [2.633, 3.094, 17.019], [8.569, 8.362, 14.95], [10.476, 5.128, 15.352], [5.713, 5.049, 15.959], [9.242, 3.588, 15.169], [2.361, 9.122, 16.062], [6.319, 7.498, 13.448], [5.409, 1.006, 13.021], [3.843, 5.258, 17.636], [4.141, 9.896, 13.03], [10.224, 1.986, 13.521], [4.634, 9.798, 14.88]]}, "run_times": ["melt and quench of 2 cells with the learned potential PET-MAD, 64 runs (160 atoms): 2,010 to 4,848 s each on 4 vCPUs (AMD EPYC, Intel Xeon).", "r²SCAN relaxation, 128 runs (160 atoms): 110 to 1,041 s each on 16 vCPUs (AMD EPYC, Intel Xeon).", "HSE06 single point, 4 runs (160 atoms): 398 to 559 s each on 16 vCPUs (AMD EPYC)."]}